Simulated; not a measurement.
{"formula": "Lu3NbO7", "space_group": "P-1", "property": "band gap under pressure", "method": {"name": "r²SCAN, from cells of slightly less and more volume with the shape and atoms relaxed, at 0 K", "program": "dft", "known_error": "In our tests of r²SCAN on nine mostly stiff crystals without moments, the gap's dE/d ln V was on average 1.0 eV from the measured one and its dE/dP 7 meV per GPa, though a soft crystal's error per GPa can be many times that."}, "notes": ["The remaining notes are on the crystal's structure and ground state.", "In a wide-gap oxide of Ti, V, Nb, Ta, Mo or W, the gap in r²SCAN is typically 0 to 15% below the measured edge of absorption, by our tests."], "values": {"gap_slope_with_pressure_meV_per_GPa": -12.8, "gap_slope_with_log_volume_eV": 2.13, "least_direct_gap_slope_with_log_volume_eV": 2.01, "hydrostatic_bulk_modulus_GPa": 166}, "structure": {"cell": {"a": 6.228, "b": 6.35, "c": 7.438, "alpha": 73.33, "beta": 89.55, "gamma": 82.2}, "sites": [["Lu", "2i", 0.2651, 0.4609, 0.3851], ["Lu", "2i", 0.2675, 0.4527, 0.8953], ["Lu", "2i", 0.4539, 0.993, 0.749], ["Nb", "1a", 0, 0, 0], ["Nb", "1b", 0, 0, 0.5], ["O", "2i", 0.0729, 0.6614, 0.1104], ["O", "2i", 0.0789, 0.6765, 0.5447], ["O", "2i", 0.0963, 0.9482, 0.7641], ["O", "2i", 0.2937, 0.0687, 0.0204], ["O", "2i", 0.2948, 0.0742, 0.4467], ["O", "2i", 0.4441, 0.3463, 0.6661], ["O", "2i", 0.4632, 0.36, 0.1592]], "relaxed_in": "r²SCAN", "starting_structure": "a guess, made by putting other elements into another crystal's structure, and relaxing or resizing it with learned potentials"}, "ground_state": {"method": "r²SCAN", "program": "dft", "energy_above_hull_meV_per_atom": 27, "band_gap_eV": 3.07, "magnetic_order": "none"}, "notes_on_the_results": {"notes": ["With 2% less and more volume (steps of 0.02 in ln V), and the shape and atoms relaxed, the pressure changes by +3.46 and −3.17 GPa, which is a bulk modulus of 166 GPa. Each 1% of volume changes a by 0.24%, b by 0.37% and c by 0.32%, and the angles too.", "The r²SCAN gap changes by −42 meV when squeezed and by +43 meV when stretched, so dE/d ln V is 2.13 eV and dE/dP is −12.8 meV per GPa.", "The least direct gap changes by −40 meV when squeezed and by +41 meV when stretched, so its dE/d ln V is 2.01 eV and its dE/dP is −12.1 meV per GPa."]}, "run_times": {"this_property": ["r²SCAN relaxation in a fixed cell, 9 runs (22 atoms, 144 k-points): from 26 s (1 step) to 73 s (5 steps) on 16 vCPUs (AMD EPYC), summing to 7.9 min.", "r²SCAN single point with band energies, 3 runs (22 atoms, 36 k-points, bands at 83 k-points): 16 to 20 s each on 16 vCPUs (AMD EPYC), summing to 54 s.", "Together these used 2.3 vCPU-hours."]}}